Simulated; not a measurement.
{"formula": "LaRhO3", "space_group": "Pnma", "property": "point defect", "of": {"defect": "Rh on La's site"}, "method": {"name": "HSE06 supercell at one k-point, with the atoms held where r²SCAN left them after a search in PBEsol, and corrected for its size", "program": "VASP 6.6.1, with our DFT code for the band gap and the permittivities, and pydefect 0.10.1 for the correction", "known_error": "This sort of defect wasn't checked systematically, but donors' levels deeper than 0.1 eV were 0.3 eV from measured ones on average, and anion vacancies' 0.5 eV."}, "notes": ["Charges from +2 to −2 were calculated, in a supercell of 80 atoms whose images lie 11.0 Å apart. There, at one mean-value k-point, away from Γ, VASP relaxed 20 defect structures with PBEsol, and then, with r²SCAN, the best at each charge that the defect held. A relaxation stops, often at its first step in the second functional, once it is predicted to gain under 4 meV more in the first or 8 meV in the second, and that gain is counted. One that runs out of steps may have up to 50 meV left. The size correction (after Kumagai and Oba) uses a static permittivity of 21 to 22 by axis.", "Where Rh has a partly filled d or f shell, its levels are less sure, since its structures and spins come from semilocal functionals, and a hybrid too can misplace such a shell.", "Each charge's spin was chosen at a k-point that splits degenerate levels, and in PBEsol unless another came close there, so a higher one may be the true one. An electron that might trap itself beside it wasn't sought. Only the nearest neighbours are listed, so longer bonds may be left out."], "caution": "The crystal's structure or ground state is in some doubt; see the notes after the results.", "values": {"host_band_gap_eV": 2.13, "stable_charges": [0, -1], "transition_levels": [{"charges": "0/-1", "above_valence_band_eV": 1.42, "below_conduction_band_eV": 0.71}]}, "structure": {"cell": {"a": 5.751, "b": 7.904, "c": 5.516}, "sites": [["La", "4c", 0.0616, 0.25, 0.4843], ["Rh", "4a", 0, 0, 0], ["O", "4c", 0.4759, 0.25, 0.5966], ["O", "8d", 0.2004, 0.5493, 0.6951]], "relaxed_in": "r²SCAN", "starting_structure": "a measured one from the Crystallography Open Database"}, "ground_state": {"method": "r²SCAN", "program": "our DFT code", "energy_above_hull_meV_per_atom": 0, "magnetic_order": "none"}, "notes_on_the_results": {"notes": ["VASP then ran HSE06 on three of the defect's structures and on the perfect cell, with the atoms held. Those are the states that were stable in r²SCAN or might become so, with any other spin that lay lowest in PBEsol but that neither of the two could hold, and the hybrid hasn't tested any other charge. The valence-band top is the perfect cell's highest level, moved by r²SCAN's step from its k-point to the true top, and the gap of 2.1 eV is HSE06's by our DFT code.", "As the Fermi level rises through the gap, the defect's charge goes from 0 to −1. (0/−1) lies 1.42 eV above the valence-band top and 0.71 eV below the conduction-band bottom. No positive state was found to be stable in the gap.", "Counting from the valence-band top, the study from r²SCAN's energies, in the same gap, has (0/−1) at 1.57 eV.", "At a charge of 0, it has 6 O at 2.01 to 2.56 Å, where La had 8 O at 2.36 to 2.75 Å (of which 2 O are now 3.21 to 3.33 Å away), and lies 0.5 Å off the site. At a charge of −1, with one unpaired electron and 87% of the atoms' spin on one Rh, it has 5 O at 2.05 to 2.42 Å, where La had 8 O at 2.36 to 2.75 Å (of which 3 O are now 2.78 to 3.32 Å away), and lies 0.5 Å off the site.", "The remaining notes are on the crystal's structure and ground state.", "Learned potentials relaxed some other structures of this formula and put them higher, and DFT didn't calculate them, so one may still be lower.", "In our tests on compounds of Rh, Ir, Pd, Pt or Au with oxygen or a halogen, so narrow a gap in r²SCAN was typically 45 to 65% narrower than HSE06's, which may itself be too wide."]}, "run_times": {"this_property": ["Our DFT code, r²SCAN single point (20 atoms, 36 k-points): 9 s on 4 vCPUs (AMD EPYC).", "Our DFT code, HSE06 single point with band energies (20 atoms, 64 k-points, bands at 1 k-point): 3.4 min on 16 vCPUs (AMD EPYC).", "Our DFT code, r²SCAN single point with band energies (20 atoms, 90 k-points, bands at 4 k-points): 16 s on 4 vCPUs (AMD EPYC).", "Our DFT code, r²SCAN DFPT Γ-point phonons, permittivity and Born charges with their ground state (20 atoms, 96 k-points, further k-points of its own for the field's response): 2.0 min on 16 vCPUs (AMD EPYC).", "pydefect, finite-size charge corrections, 23 runs: 2 to 3 s each on 4 vCPUs (AMD EPYC), summing to 59 s.", "Its runs, timed or not, include those on the perfect crystal, and the semilocal search for the defect's structures."]}}